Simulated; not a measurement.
{"material": "amorphous Pr₀.₆Ti₀.₄O₁.₀₃N₀.₄₄ on GaN", "family": "amorphous insulators on GaN and silicon carbide", "design": {"channel": "GaN", "host": "Pr", "guest": "Ti", "share": 0.4, "nitrogen": 0.3}, "what": "one periodic stack of amorphous Pr₀.₆Ti₀.₄O₁.₀₃N₀.₄₄ and GaN(0001), with two interfaces", "formula": "Ga120Pr25Ti17H18N141O49", "method": "Quenched from the melt with the learned potential PET-MAD, and partly relaxed in r²SCAN (our DFT code) with the channel's inner planes held. The barriers use this stack's line-up, HSE06 edges for the channel, and dielectric-dependent PBE0 edges for the vibrating glass. The channel is two mirrored halves, whose backs are capped with hydrogen and face each other across a gap.", "check_against_measurements": {"summary": "Barriers for holes were compared with 18 photoemission values from three groups, mostly of simple oxides on GaN. A change of insulator within one group's values was 0.63 eV off, against 1.03 eV for predicting no change, but among the metal oxides alone it was hardly better than predicting no change. Barriers for electrons failed the same check (1.6 eV off, no better than no change), and oxynitrides, the interface's own dipole and the other properties are unchecked.", "properties": {"barrier for holes": {"bar": "missed, with an error in a change of 0.63 eV, where 0.5 was allowed and predicting no change gives 1.03", "least_change_taken_as_resolved": "0.65 eV"}}, "failed": {"barrier for electrons": "an error in a change of 1.63 eV, against a bar of 0.50 and 1.60 for predicting no change"}}, "known_limit": "Against 12 measured cases on GaN and SiC, ten of this method's conduction edges were within about 0.8 eV, as often high as low. MgO's was about 3 eV too low, and that of an oxide of Al and Ti 1.5 eV too high. So a change in the barrier for electrons between insulators was no better than predicting none. Where our DFT code holds a lanthanide's 4f shell in the core, it uses pslibrary's PAW files with an added f projector. That projector was set by agreement with VASP, so a repeat in VASP isn't wholly independent.", "caveats": ["The learned potential treated Pr as La. DFT has Pr with its 4f shell in the core, so the edges leave out any 4f levels.", "By our own rule, a cell is partly crystallised if its cations' strongest Bragg peak is over half a perfect crystal's. Glassy ones have 0.15 to 0.4 of it, and some lie between.", "The hybrid's gaps of these glasses can miss those of real films by about 2 eV either way. Silica's is 9.9 eV against a measured 8.9 (Afanas'ev and Stesmans, 2000), and MgO's barriers on GaN are 2.3 eV for holes and 0.1 for electrons, against a measured 1.2 and 2.8 (Supardan and colleagues, 2019)."], "quench_ps": 13.8, "partly_crystallised": false, "strongest_bragg_peak_of_the_cations": 0.184, "barriers_ev": {"electrons": 1.145, "holes": -0.413}, "r2scan_gap_at_one_k_point_ev": 1.804, "largest_force_left_ev_angstrom": 0.218, "structure_from_learned_potential": {"lattice_angstrom": [[9.567, 5.524, 0.0], [-9.567, 5.524, 0.0], [0.0, 0.0, 47.636]], "sites_fractional": [["Ga", 0.9995, 0.5018, 0.5903], ["Ga", 0.1646, 0.8346, 0.589], ["Ga", 0.0009, 0.004, 0.5876], ["Ga", 0.1729, 0.3382, 0.5905], ["Ga", 0.3335, 0.6689, 0.5884], ["Ga", 0.3289, 0.1647, 0.5847], ["Ga", 0.5058, 0.4989, 0.5914], ["Ga", 0.6672, 0.8335, 0.5906], ["Ga", 0.4986, 0.0013, 0.5796], ["Ga", 0.6636, 0.3272, 0.5921], ["Ga", 0.8335, 0.6707, 0.5874], ["Ga", 0.8292, 0.1609, 0.5896], ["N", 0.165, 0.6659, 0.5757], ["N", 0.3299, 0.997, 0.5735], ["N", 0.1644, 0.1705, 0.5745], ["N", 0.3395, 0.5043, 0.5766], ["N", 0.5011, 0.834, 0.5754], ["N", 0.5016, 0.3317, 0.5753], ["N", 0.6647, 0.6668, 0.5754], ["N", 0.8316, 0.9986, 0.575], ["N", 0.6674, 0.168, 0.5748], ["N", 0.8303, 0.4978, 0.5775], ["N", 0.0015, 0.8363, 0.5747], ["N", 0.999, 0.3337, 0.5776], ["Ga", 0.166, 0.6661, 0.5346], ["Ga", 0.3309, 0.9991, 0.5325], ["Ga", 0.1653, 0.1675, 0.5338], ["Ga", 0.3346, 0.4998, 0.5351], ["Ga", 0.5006, 0.831, 0.5335], ["Ga", 0.5016, 0.3346, 0.5345], ["Ga", 0.6657, 0.6662, 0.5347], ["Ga", 0.8328, 0.9996, 0.5344], ["Ga", 0.6696, 0.1699, 0.5335], ["Ga", 0.833, 0.4994, 0.5352], ["Ga", 0.0001, 0.8338, 0.534], ["Ga", 0.0004, 0.3337, 0.5355], ["N", 0.0, 0.5, 0.521], ["N", 0.1667, 0.8333, 0.521], ["N", 0.0, 0.0, 0.521], ["N", 0.1667, 0.3333, 0.521], ["N", 0.3333, 0.6667, 0.521], ["N", 0.3333, 0.1667, 0.521], ["N", 0.5, 0.5, 0.521], ["N", 0.6667, 0.8333, 0.521], ["N", 0.5, 0.0, 0.521], ["N", 0.6667, 0.3333, 0.521], ["N", 0.8333, 0.6667, 0.521], ["N", 0.8333, 0.1667, 0.521], ["Ga", 0.0, 0.5, 0.48], ["Ga", 0.1667, 0.8333, 0.48], ["Ga", 0.0, 0.0, 0.48], ["Ga", 0.1667, 0.3333, 0.48], ["Ga", 0.3333, 0.6667, 0.48], ["Ga", 0.3333, 0.1667, 0.48], ["Ga", 0.5, 0.5, 0.48], ["Ga", 0.6667, 0.8333, 0.48], ["Ga", 0.5, 0.0, 0.48], ["Ga", 0.6667, 0.3333, 0.48], ["Ga", 0.8333, 0.6667, 0.48], ["Ga", 0.8333, 0.1667, 0.48], ["N", 0.1667, 0.6667, 0.4665], ["N", 0.3333, 1.0, 0.4665], ["N", 0.1667, 0.1667, 0.4665], ["N", 0.3333, 0.5, 0.4665], ["N", 0.5, 0.8333, 0.4665], ["N", 0.5, 0.3333, 0.4665], ["N", 0.6667, 0.6667, 0.4665], ["N", 0.8333, 1.0, 0.4665], ["N", 0.6667, 0.1667, 0.4665], ["N", 0.8333, 0.5, 0.4665], ["N", 0.0, 0.8333, 0.4665], ["N", 1.0, 0.3333, 0.4665], ["Ga", 0.1667, 0.6667, 0.4254], ["Ga", 0.3333, 1.0, 0.4254], ["Ga", 0.1667, 0.1667, 0.4254], ["Ga", 0.3333, 0.5, 0.4254], ["Ga", 0.5, 0.8333, 0.4254], ["Ga", 0.5, 0.3333, 0.4254], ["Ga", 0.6667, 0.6667, 0.4254], ["Ga", 0.8333, 1.0, 0.4254], ["Ga", 0.6667, 0.1667, 0.4254], ["Ga", 0.8333, 0.5, 0.4254], ["Ga", 0.0, 0.8333, 0.4254], ["Ga", 1.0, 0.3333, 0.4254], ["N", 0.0, 0.5, 0.412], ["N", 0.1667, 0.8333, 0.412], ["N", 0.0, 0.0, 0.412], ["N", 0.1667, 0.3333, 0.412], ["N", 0.3333, 0.6667, 0.412], ["N", 0.3333, 0.1667, 0.412], ["N", 0.5, 0.5, 0.412], ["N", 0.6667, 0.8333, 0.412], ["N", 0.5, 0.0, 0.412], ["N", 0.6667, 0.3333, 0.412], ["N", 0.8333, 0.6667, 0.412], ["N", 0.8333, 0.1667, 0.412], ["Ga", 0.0, 0.5, 0.3709], ["Ga", 0.1667, 0.8333, 0.3709], ["Ga", 0.0, 0.0, 0.3709], ["Ga", 0.1667, 0.3333, 0.3709], ["Ga", 0.3333, 0.6667, 0.3709], ["Ga", 0.3333, 0.1667, 0.3709], ["Ga", 0.5, 0.5, 0.3709], ["Ga", 0.6667, 0.8333, 0.3709], ["Ga", 0.5, 0.0, 0.3709], ["Ga", 0.6667, 0.3333, 0.3709], ["Ga", 0.8333, 0.6667, 0.3709], ["Ga", 0.8333, 0.1667, 0.3709], ["N", 0.1667, 0.6667, 0.3575], ["N", 0.3333, 1.0, 0.3575], ["N", 0.1667, 0.1667, 0.3575], ["N", 0.3333, 0.5, 0.3575], ["N", 0.5, 0.8333, 0.3575], ["N", 0.5, 0.3333, 0.3575], ["N", 0.6667, 0.6667, 0.3575], ["N", 0.8333, 1.0, 0.3575], ["N", 0.6667, 0.1667, 0.3575], ["N", 0.8333, 0.5, 0.3575], ["N", 0.0, 0.8333, 0.3575], ["N", 1.0, 0.3333, 0.3575], ["H", 0.3333, 1.0, 0.3361], ["H", 0.1667, 0.1667, 0.3361], ["H", 0.3333, 0.5, 0.3361], ["H", 0.5, 0.8333, 0.3361], ["H", 0.6667, 0.6667, 0.3361], ["H", 0.6667, 0.1667, 0.3361], ["H", 0.8333, 0.5, 0.3361], ["H", 0.0, 0.8333, 0.3361], ["H", 1.0, 0.3333, 0.3361], ["Ga", 0.0014, 0.5058, 0.9975], ["Ga", 0.1964, 0.8465, 0.0012], ["Ga", 0.0019, 0.998, 0.9997], ["Ga", 0.1596, 0.3269, 0.0002], ["Ga", 0.3309, 0.6588, 0.9991], ["Ga", 0.3329, 0.1741, 0.0031], ["Ga", 0.5005, 0.5009, 0.0072], ["Ga", 0.6669, 0.8288, 0.9965], ["Ga", 0.4802, 0.9877, 0.999], ["Ga", 0.6671, 0.3351, 0.9998], ["Ga", 0.838, 0.6676, 0.9972], ["Ga", 0.8281, 0.1652, 0.0073], ["N", 0.169, 0.6653, 0.0134], ["N", 0.3392, 0.0157, 0.0177], ["N", 0.1612, 0.1646, 0.0148], ["N", 0.3286, 0.4918, 0.0142], ["N", 0.5012, 0.8296, 0.012], ["N", 0.504, 0.3368, 0.0151], ["N", 0.6715, 0.6676, 0.0129], ["N", 0.8324, 0.9974, 0.0123], ["N", 0.657, 0.1601, 0.0123], ["N", 0.8347, 0.5017, 0.0124], ["N", 0.0094, 0.833, 0.0111], ["N", 0.9961, 0.336, 0.0132], ["Ga", 0.1667, 0.6662, 0.0543], ["Ga", 0.3338, 0.0013, 0.0568], ["Ga", 0.1659, 0.1662, 0.0552], ["Ga", 0.3315, 0.4994, 0.0555], ["Ga", 0.5003, 0.8329, 0.0535], ["Ga", 0.5005, 0.3324, 0.056], ["Ga", 0.6695, 0.6687, 0.0548], ["Ga", 0.8332, 0.9977, 0.0548], ["Ga", 0.6627, 0.1654, 0.0548], ["Ga", 0.8343, 0.501, 0.0538], ["Ga", 0.0019, 0.8329, 0.0535], ["Ga", 0.0013, 0.3361, 0.0551], ["N", 0.0, 0.5, 0.068], ["N", 0.1667, 0.8333, 0.068], ["N", 0.0, 0.0, 0.068], ["N", 0.1667, 0.3333, 0.068], ["N", 0.3333, 0.6667, 0.068], ["N", 0.3333, 0.1667, 0.068], ["N", 0.5, 0.5, 0.068], ["N", 0.6667, 0.8333, 0.068], ["N", 0.5, 0.0, 0.068], ["N", 0.6667, 0.3333, 0.068], ["N", 0.8333, 0.6667, 0.068], ["N", 0.8333, 0.1667, 0.068], ["Ga", 0.0, 0.5, 0.109], ["Ga", 0.1667, 0.8333, 0.109], ["Ga", 0.0, 0.0, 0.109], ["Ga", 0.1667, 0.3333, 0.109], ["Ga", 0.3333, 0.6667, 0.109], ["Ga", 0.3333, 0.1667, 0.109], ["Ga", 0.5, 0.5, 0.109], ["Ga", 0.6667, 0.8333, 0.109], ["Ga", 0.5, 0.0, 0.109], ["Ga", 0.6667, 0.3333, 0.109], ["Ga", 0.8333, 0.6667, 0.109], ["Ga", 0.8333, 0.1667, 0.109], ["N", 0.1667, 0.6667, 0.1225], ["N", 0.3333, 1.0, 0.1225], ["N", 0.1667, 0.1667, 0.1225], ["N", 0.3333, 0.5, 0.1225], ["N", 0.5, 0.8333, 0.1225], ["N", 0.5, 0.3333, 0.1225], ["N", 0.6667, 0.6667, 0.1225], ["N", 0.8333, 1.0, 0.1225], ["N", 0.6667, 0.1667, 0.1225], ["N", 0.8333, 0.5, 0.1225], ["N", 0.0, 0.8333, 0.1225], ["N", 1.0, 0.3333, 0.1225], ["Ga", 0.1667, 0.6667, 0.1636], ["Ga", 0.3333, 1.0, 0.1636], ["Ga", 0.1667, 0.1667, 0.1636], ["Ga", 0.3333, 0.5, 0.1636], ["Ga", 0.5, 0.8333, 0.1636], ["Ga", 0.5, 0.3333, 0.1636], ["Ga", 0.6667, 0.6667, 0.1636], ["Ga", 0.8333, 1.0, 0.1636], ["Ga", 0.6667, 0.1667, 0.1636], ["Ga", 0.8333, 0.5, 0.1636], ["Ga", 0.0, 0.8333, 0.1636], ["Ga", 1.0, 0.3333, 0.1636], ["N", 0.0, 0.5, 0.177], ["N", 0.1667, 0.8333, 0.177], ["N", 0.0, 0.0, 0.177], ["N", 0.1667, 0.3333, 0.177], ["N", 0.3333, 0.6667, 0.177], ["N", 0.3333, 0.1667, 0.177], ["N", 0.5, 0.5, 0.177], ["N", 0.6667, 0.8333, 0.177], ["N", 0.5, 0.0, 0.177], ["N", 0.6667, 0.3333, 0.177], ["N", 0.8333, 0.6667, 0.177], ["N", 0.8333, 0.1667, 0.177], ["Ga", 0.0, 0.5, 0.2181], ["Ga", 0.1667, 0.8333, 0.2181], ["Ga", 0.0, 0.0, 0.2181], ["Ga", 0.1667, 0.3333, 0.2181], ["Ga", 0.3333, 0.6667, 0.2181], ["Ga", 0.3333, 0.1667, 0.2181], ["Ga", 0.5, 0.5, 0.2181], ["Ga", 0.6667, 0.8333, 0.2181], ["Ga", 0.5, 0.0, 0.2181], ["Ga", 0.6667, 0.3333, 0.2181], ["Ga", 0.8333, 0.6667, 0.2181], ["Ga", 0.8333, 0.1667, 0.2181], ["N", 0.1667, 0.6667, 0.2315], ["N", 0.3333, 1.0, 0.2315], ["N", 0.1667, 0.1667, 0.2315], ["N", 0.3333, 0.5, 0.2315], ["N", 0.5, 0.8333, 0.2315], ["N", 0.5, 0.3333, 0.2315], ["N", 0.6667, 0.6667, 0.2315], ["N", 0.8333, 1.0, 0.2315], ["N", 0.6667, 0.1667, 0.2315], ["N", 0.8333, 0.5, 0.2315], ["N", 0.0, 0.8333, 0.2315], ["N", 1.0, 0.3333, 0.2315], ["H", 0.3333, 1.0, 0.2529], ["H", 0.1667, 0.1667, 0.2529], ["H", 0.3333, 0.5, 0.2529], ["H", 0.5, 0.8333, 0.2529], ["H", 0.6667, 0.6667, 0.2529], ["H", 0.6667, 0.1667, 0.2529], ["H", 0.8333, 0.5, 0.2529], ["H", 0.0, 0.8333, 0.2529], ["H", 1.0, 0.3333, 0.2529], ["Pr", 0.6655, 0.7323, 0.7206], ["O", 0.9975, 0.0019, 0.627], ["O", 0.9441, 0.1062, 0.8313], ["O", 0.871, 0.2003, 0.7786], ["O", 0.801, 0.717, 0.8418], ["Pr", 0.6056, 0.9742, 0.6578], ["Pr", 0.1561, 0.4658, 0.9299], ["O", 0.0749, 0.9689, 0.8615], ["O", 0.9548, 0.6639, 0.9033], ["O", 0.6028, 0.2749, 0.8998], ["N", 0.1884, 0.4833, 0.6857], ["O", 0.526, 0.7804, 0.7521], ["Ti", 0.3472, 0.6881, 0.7622], ["O", 0.653, 0.3347, 0.962], ["O", 0.5718, 0.0614, 0.7719], ["Ti", 0.1693, 0.1516, 0.9442], ["Ti", 0.3156, 0.8757, 0.7115], ["N", 0.6188, 0.0099, 0.8297], ["O", 0.5879, 0.3235, 0.8385], ["O", 0.246, 0.8026, 0.8517], ["O", 0.2478, 0.3294, 0.8412], ["O", 0.2399, 0.9915, 0.7171], ["Ti", 0.7493, 0.7367, 0.932], ["Ti", 0.5698, 0.9281, 0.7961], ["N", 0.2791, 0.5036, 0.7774], ["Pr", 0.7233, 0.1208, 0.7347], ["O", 0.8087, 0.466, 0.7942], ["Ti", 0.7894, 0.5097, 0.7248], ["O", 0.6432, 0.0634, 0.9454], ["O", 0.066, 0.4101, 0.7339], ["O", 0.0956, 0.1893, 0.6941], ["Pr", 0.8481, 0.0816, 0.9324], ["Ti", 0.266, 0.8604, 0.8133], ["Pr", 0.9938, 0.2991, 0.653], ["O", 0.3943, 0.2229, 0.674], ["Pr", 0.039, 0.303, 0.8629], ["O", 0.8091, 0.8844, 0.9057], ["Ti", 0.3101, 0.7344, 0.8817], ["N", 0.0943, 0.8155, 0.8005], ["O", 0.8042, 0.109, 0.686], ["Pr", 0.0538, 0.8847, 0.7522], ["N", 0.5167, 0.4732, 0.6308], ["Pr", 0.7703, 0.6538, 0.7952], ["N", 0.8439, 0.6741, 0.7451], ["N", 0.3689, 0.7777, 0.7975], ["Pr", 0.5167, 0.4267, 0.8708], ["N", 0.2194, 0.0294, 0.9221], ["O", 0.7231, 0.8809, 0.7976], ["Pr", 0.9944, 0.7337, 0.8576], ["Pr", 0.4448, 0.2384, 0.719], ["Pr", 0.1936, 0.1201, 0.82], ["N", 0.643, 0.2985, 0.6322], ["Pr", 0.3196, 0.5585, 0.8273], ["O", 0.5012, 0.0147, 0.7056], ["Pr", 0.802, 0.4458, 0.9245], ["O", 0.8507, 0.6808, 0.9578], ["O", 0.1856, 0.3579, 0.6288], ["N", 0.6787, 0.8133, 0.9574], ["O", 0.0095, 0.5226, 0.6312], ["N", 0.3333, 0.9032, 0.9685], ["Pr", 0.5807, 0.2708, 0.7923], ["O", 0.0662, 0.4568, 0.8282], ["Pr", 1.0, 0.4471, 0.7831], ["Ti", 0.4719, 0.2906, 0.6391], ["Pr", 0.7904, 0.5136, 0.6559], ["O", 0.6782, 0.3232, 0.7395], ["Pr", 0.5163, 0.0993, 0.861], ["O", 0.6399, 0.5757, 0.9132], ["Ti", 0.1791, 0.6962, 0.6437], ["O", 0.6632, 0.5067, 0.6994], ["O", 0.3142, 0.1437, 0.6229], ["N", 0.2237, 0.7212, 0.7376], ["Ti", 0.8837, 0.0577, 0.7955], ["O", 0.5254, 0.6248, 0.8491], ["N", 0.1757, 0.8403, 0.6283], ["O", 0.8052, 0.1444, 0.6277], ["O", 0.3397, 0.2316, 0.7736], ["N", 0.9229, 0.513, 0.6992], ["Ti", 0.3752, 0.4113, 0.7652], ["O", 0.3689, 0.0512, 0.8174], ["Ti", 0.8353, 0.8494, 0.6417], ["N", 0.6685, 0.8344, 0.6303], ["Ti", 0.1859, 0.0928, 0.8888], ["O", 0.3491, 0.1794, 0.8702], ["Pr", 0.4116, 0.573, 0.6575], ["O", 0.926, 0.3108, 0.9083], ["N", 0.4923, 0.8587, 0.8874], ["Pr", 0.4739, 0.1428, 0.9386], ["O", 0.3367, 0.6957, 0.6279], ["O", 0.5488, 0.7713, 0.6846], ["N", 0.1335, 0.21, 0.9086], ["O", 0.5542, 0.4935, 0.7786], ["N", 0.2151, 0.7619, 0.6816], ["Pr", 0.1724, 0.0048, 0.66], ["Pr", 0.0999, 0.7943, 0.9396], ["O", 0.0073, 0.0043, 0.9603], ["Ti", 0.1104, 0.5762, 0.7074], ["N", 0.8867, 0.8694, 0.6798], ["Pr", 0.4752, 0.8229, 0.9393], ["O", 0.2449, 0.5417, 0.8794], ["O", 0.8434, 0.6973, 0.6264], ["N", 0.3614, 0.4078, 0.7258], ["O", 0.33, 0.6096, 0.9623], ["N", 0.8456, 0.9755, 0.7329], ["O", 0.0081, 0.5218, 0.9588], ["Pr", 0.694, 0.8483, 0.8575], ["O", 0.3365, 0.2187, 0.9652], ["Ti", 0.9128, 0.0312, 0.6984], ["Ti", 0.1791, 0.362, 0.7137], ["O", 0.1163, 0.2867, 0.9627], ["O", 0.2381, 0.7205, 0.9168], ["O", 0.0261, 0.0363, 0.7829]]}, "structure_after_r2scan": {"lattice_angstrom": [[9.567, 5.524, 0.0], [-9.567, 5.524, 0.0], [0.0, 0.0, 47.636]], "sites_fractional": [["Ga", 0.9986, 0.5, 0.5907], ["Ga", 0.1636, 0.8336, 0.5888], ["Ga", 0.0007, 0.0027, 0.5878], ["Ga", 0.1691, 0.3362, 0.5914], ["Ga", 0.3323, 0.6675, 0.5888], ["Ga", 0.3273, 0.1637, 0.5847], ["Ga", 0.5043, 0.4985, 0.592], ["Ga", 0.6676, 0.8333, 0.5914], ["Ga", 0.4986, 0.0008, 0.5808], ["Ga", 0.6616, 0.3251, 0.5922], ["Ga", 0.833, 0.6703, 0.588], ["Ga", 0.8316, 0.1625, 0.5909], ["N", 0.1643, 0.6647, 0.5756], ["N", 0.3303, 0.9968, 0.5736], ["N", 0.1632, 0.1699, 0.5745], ["N", 0.3375, 0.5027, 0.5768], ["N", 0.5005, 0.8332, 0.5757], ["N", 0.5002, 0.3312, 0.5754], ["N", 0.6646, 0.6664, 0.5757], ["N", 0.8317, 0.9992, 0.5754], ["N", 0.6681, 0.1665, 0.5752], ["N", 0.8298, 0.4976, 0.5776], ["N", 0.0001, 0.835, 0.5745], ["N", 0.9981, 0.3334, 0.5771], ["Ga", 0.1658, 0.6657, 0.5348], ["Ga", 0.3313, 0.9991, 0.5329], ["Ga", 0.165, 0.1677, 0.5341], ["Ga", 0.3342, 0.4994, 0.5356], ["Ga", 0.5006, 0.8311, 0.534], ["Ga", 0.5016, 0.3349, 0.5349], ["Ga", 0.6657, 0.6662, 0.5351], ["Ga", 0.8327, 0.9999, 0.535], ["Ga", 0.6697, 0.1695, 0.5341], ["Ga", 0.833, 0.4995, 0.5356], ["Ga", 0.9997, 0.8336, 0.5342], ["Ga", 0.0002, 0.3335, 0.5358], ["N", 0.0, 0.5, 0.521], ["N", 0.1667, 0.8333, 0.521], ["N", 0.0, 0.0, 0.521], ["N", 0.1667, 0.3333, 0.521], ["N", 0.3333, 0.6667, 0.521], ["N", 0.3333, 0.1667, 0.521], ["N", 0.5, 0.5, 0.521], ["N", 0.6667, 0.8333, 0.521], ["N", 0.5, 0.0, 0.521], ["N", 0.6667, 0.3333, 0.521], ["N", 0.8333, 0.6667, 0.521], ["N", 0.8333, 0.1667, 0.521], ["Ga", 0.0, 0.5, 0.48], ["Ga", 0.1667, 0.8333, 0.48], ["Ga", 0.0, 0.0, 0.48], ["Ga", 0.1667, 0.3333, 0.48], ["Ga", 0.3333, 0.6667, 0.48], ["Ga", 0.3333, 0.1667, 0.48], ["Ga", 0.5, 0.5, 0.48], ["Ga", 0.6667, 0.8333, 0.48], ["Ga", 0.5, 0.0, 0.48], ["Ga", 0.6667, 0.3333, 0.48], ["Ga", 0.8333, 0.6667, 0.48], ["Ga", 0.8333, 0.1667, 0.48], ["N", 0.1667, 0.6667, 0.4665], ["N", 0.3333, 1.0, 0.4665], ["N", 0.1667, 0.1667, 0.4665], ["N", 0.3333, 0.5, 0.4665], ["N", 0.5, 0.8333, 0.4665], ["N", 0.5, 0.3333, 0.4665], ["N", 0.6667, 0.6667, 0.4665], ["N", 0.8333, 1.0, 0.4665], ["N", 0.6667, 0.1667, 0.4665], ["N", 0.8333, 0.5, 0.4665], ["N", 0.0, 0.8333, 0.4665], ["N", 1.0, 0.3333, 0.4665], ["Ga", 0.1667, 0.6667, 0.4254], ["Ga", 0.3333, 1.0, 0.4254], ["Ga", 0.1667, 0.1667, 0.4254], ["Ga", 0.3333, 0.5, 0.4254], ["Ga", 0.5, 0.8333, 0.4254], ["Ga", 0.5, 0.3333, 0.4254], ["Ga", 0.6667, 0.6667, 0.4254], ["Ga", 0.8333, 1.0, 0.4254], ["Ga", 0.6667, 0.1667, 0.4254], ["Ga", 0.8333, 0.5, 0.4254], ["Ga", 0.0, 0.8333, 0.4254], ["Ga", 1.0, 0.3333, 0.4254], ["N", 0.0, 0.5, 0.412], ["N", 0.1667, 0.8333, 0.412], ["N", 0.0, 0.0, 0.412], ["N", 0.1667, 0.3333, 0.412], ["N", 0.3333, 0.6667, 0.412], ["N", 0.3333, 0.1667, 0.412], ["N", 0.5, 0.5, 0.412], ["N", 0.6667, 0.8333, 0.412], ["N", 0.5, 0.0, 0.412], ["N", 0.6667, 0.3333, 0.412], ["N", 0.8333, 0.6667, 0.412], ["N", 0.8333, 0.1667, 0.412], ["Ga", 0.0, 0.5, 0.3709], ["Ga", 0.1667, 0.8333, 0.3709], ["Ga", 0.0, 0.0, 0.3709], ["Ga", 0.1667, 0.3333, 0.3709], ["Ga", 0.3333, 0.6667, 0.3709], ["Ga", 0.3333, 0.1667, 0.3709], ["Ga", 0.5, 0.5, 0.3709], ["Ga", 0.6667, 0.8333, 0.3709], ["Ga", 0.5, 0.0, 0.3709], ["Ga", 0.6667, 0.3333, 0.3709], ["Ga", 0.8333, 0.6667, 0.3709], ["Ga", 0.8333, 0.1667, 0.3709], ["N", 0.1667, 0.6667, 0.3575], ["N", 0.3333, 1.0, 0.3575], ["N", 0.1667, 0.1667, 0.3575], ["N", 0.3333, 0.5, 0.3575], ["N", 0.5, 0.8333, 0.3575], ["N", 0.5, 0.3333, 0.3575], ["N", 0.6667, 0.6667, 0.3575], ["N", 0.8333, 1.0, 0.3575], ["N", 0.6667, 0.1667, 0.3575], ["N", 0.8333, 0.5, 0.3575], ["N", 0.0, 0.8333, 0.3575], ["N", 1.0, 0.3333, 0.3575], ["H", 0.3333, 1.0, 0.3361], ["H", 0.1667, 0.1667, 0.3361], ["H", 0.3333, 0.5, 0.3361], ["H", 0.5, 0.8333, 0.3361], ["H", 0.6667, 0.6667, 0.3361], ["H", 0.6667, 0.1667, 0.3361], ["H", 0.8333, 0.5, 0.3361], ["H", 0.0, 0.8333, 0.3361], ["H", 1.0, 0.3333, 0.3361], ["Ga", 0.0005, 0.5039, 0.9975], ["Ga", 0.2016, 0.8482, 0.0003], ["Ga", 0.0, 0.9963, 0.9998], ["Ga", 0.1578, 0.3243, 0.0001], ["Ga", 0.3282, 0.6548, 0.9992], ["Ga", 0.3333, 0.1721, 0.0027], ["Ga", 0.499, 0.4997, 0.0063], ["Ga", 0.6653, 0.827, 0.9959], ["Ga", 0.495, 0.9919, 0.9942], ["Ga", 0.6659, 0.334, 0.999], ["Ga", 0.8368, 0.6661, 0.9968], ["Ga", 0.8267, 0.1654, 0.0067], ["N", 0.1682, 0.6647, 0.0134], ["N", 0.3467, 0.0168, 0.0164], ["N", 0.1613, 0.1625, 0.0147], ["N", 0.3272, 0.4889, 0.0145], ["N", 0.4996, 0.8273, 0.0113], ["N", 0.5032, 0.3366, 0.0146], ["N", 0.6708, 0.6664, 0.0127], ["N", 0.8309, 0.9968, 0.0123], ["N", 0.6599, 0.1644, 0.0133], ["N", 0.8338, 0.5009, 0.0122], ["N", 0.0094, 0.8319, 0.0109], ["N", 0.9963, 0.3354, 0.0135], ["Ga", 0.1666, 0.6663, 0.054], ["Ga", 0.3352, 0.0017, 0.0555], ["Ga", 0.166, 0.1659, 0.0549], ["Ga", 0.3315, 0.4991, 0.0553], ["Ga", 0.5001, 0.8337, 0.0527], ["Ga", 0.5006, 0.3325, 0.0554], ["Ga", 0.6693, 0.6685, 0.0544], ["Ga", 0.8328, 0.9979, 0.0545], ["Ga", 0.6622, 0.1655, 0.0544], ["Ga", 0.8338, 0.5006, 0.0534], ["Ga", 0.0022, 0.8326, 0.053], ["Ga", 0.0008, 0.3357, 0.0548], ["N", 0.0, 0.5, 0.068], ["N", 0.1667, 0.8333, 0.068], ["N", 0.0, 0.0, 0.068], ["N", 0.1667, 0.3333, 0.068], ["N", 0.3333, 0.6667, 0.068], ["N", 0.3333, 0.1667, 0.068], ["N", 0.5, 0.5, 0.068], ["N", 0.6667, 0.8333, 0.068], ["N", 0.5, 0.0, 0.068], ["N", 0.6667, 0.3333, 0.068], ["N", 0.8333, 0.6667, 0.068], ["N", 0.8333, 0.1667, 0.068], ["Ga", 0.0, 0.5, 0.109], ["Ga", 0.1667, 0.8333, 0.109], ["Ga", 0.0, 0.0, 0.109], ["Ga", 0.1667, 0.3333, 0.109], ["Ga", 0.3333, 0.6667, 0.109], ["Ga", 0.3333, 0.1667, 0.109], ["Ga", 0.5, 0.5, 0.109], ["Ga", 0.6667, 0.8333, 0.109], ["Ga", 0.5, 0.0, 0.109], ["Ga", 0.6667, 0.3333, 0.109], ["Ga", 0.8333, 0.6667, 0.109], ["Ga", 0.8333, 0.1667, 0.109], ["N", 0.1667, 0.6667, 0.1225], ["N", 0.3333, 1.0, 0.1225], ["N", 0.1667, 0.1667, 0.1225], ["N", 0.3333, 0.5, 0.1225], ["N", 0.5, 0.8333, 0.1225], ["N", 0.5, 0.3333, 0.1225], ["N", 0.6667, 0.6667, 0.1225], ["N", 0.8333, 1.0, 0.1225], ["N", 0.6667, 0.1667, 0.1225], ["N", 0.8333, 0.5, 0.1225], ["N", 0.0, 0.8333, 0.1225], ["N", 1.0, 0.3333, 0.1225], ["Ga", 0.1667, 0.6667, 0.1636], ["Ga", 0.3333, 1.0, 0.1636], ["Ga", 0.1667, 0.1667, 0.1636], ["Ga", 0.3333, 0.5, 0.1636], ["Ga", 0.5, 0.8333, 0.1636], ["Ga", 0.5, 0.3333, 0.1636], ["Ga", 0.6667, 0.6667, 0.1636], ["Ga", 0.8333, 1.0, 0.1636], ["Ga", 0.6667, 0.1667, 0.1636], ["Ga", 0.8333, 0.5, 0.1636], ["Ga", 0.0, 0.8333, 0.1636], ["Ga", 1.0, 0.3333, 0.1636], ["N", 0.0, 0.5, 0.177], ["N", 0.1667, 0.8333, 0.177], ["N", 0.0, 0.0, 0.177], ["N", 0.1667, 0.3333, 0.177], ["N", 0.3333, 0.6667, 0.177], ["N", 0.3333, 0.1667, 0.177], ["N", 0.5, 0.5, 0.177], ["N", 0.6667, 0.8333, 0.177], ["N", 0.5, 0.0, 0.177], ["N", 0.6667, 0.3333, 0.177], ["N", 0.8333, 0.6667, 0.177], ["N", 0.8333, 0.1667, 0.177], ["Ga", 0.0, 0.5, 0.2181], ["Ga", 0.1667, 0.8333, 0.2181], ["Ga", 0.0, 0.0, 0.2181], ["Ga", 0.1667, 0.3333, 0.2181], ["Ga", 0.3333, 0.6667, 0.2181], ["Ga", 0.3333, 0.1667, 0.2181], ["Ga", 0.5, 0.5, 0.2181], ["Ga", 0.6667, 0.8333, 0.2181], ["Ga", 0.5, 0.0, 0.2181], ["Ga", 0.6667, 0.3333, 0.2181], ["Ga", 0.8333, 0.6667, 0.2181], ["Ga", 0.8333, 0.1667, 0.2181], ["N", 0.1667, 0.6667, 0.2315], ["N", 0.3333, 1.0, 0.2315], ["N", 0.1667, 0.1667, 0.2315], ["N", 0.3333, 0.5, 0.2315], ["N", 0.5, 0.8333, 0.2315], ["N", 0.5, 0.3333, 0.2315], ["N", 0.6667, 0.6667, 0.2315], ["N", 0.8333, 1.0, 0.2315], ["N", 0.6667, 0.1667, 0.2315], ["N", 0.8333, 0.5, 0.2315], ["N", 0.0, 0.8333, 0.2315], ["N", 1.0, 0.3333, 0.2315], ["H", 0.3333, 1.0, 0.2529], ["H", 0.1667, 0.1667, 0.2529], ["H", 0.3333, 0.5, 0.2529], ["H", 0.5, 0.8333, 0.2529], ["H", 0.6667, 0.6667, 0.2529], ["H", 0.6667, 0.1667, 0.2529], ["H", 0.8333, 0.5, 0.2529], ["H", 0.0, 0.8333, 0.2529], ["H", 1.0, 0.3333, 0.2529], ["Pr", 0.67, 0.7165, 0.7245], ["O", 0.9976, 0.9945, 0.6267], ["O", 0.981, 0.1287, 0.8205], ["O", 0.8823, 0.1911, 0.7706], ["O", 0.7963, 0.7038, 0.843], ["Pr", 0.6262, 0.9868, 0.6594], ["Pr", 0.1502, 0.4479, 0.9294], ["O", 0.0911, 0.9993, 0.8594], ["O", 0.9424, 0.6531, 0.9031], ["O", 0.6253, 0.2399, 0.9026], ["N", 0.2029, 0.5029, 0.6858], ["O", 0.5295, 0.8077, 0.7483], ["Ti", 0.3556, 0.7098, 0.7624], ["O", 0.6458, 0.3286, 0.9612], ["O", 0.5905, 0.0681, 0.7796], ["Ti", 0.1615, 0.1421, 0.9445], ["Ti", 0.319, 0.8846, 0.7097], ["N", 0.6322, 0.9975, 0.8371], ["O", 0.5927, 0.329, 0.8382], ["O", 0.236, 0.7752, 0.8525], ["O", 0.2688, 0.3322, 0.8422], ["O", 0.2475, 0.0023, 0.7164], ["Ti", 0.745, 0.7315, 0.9312], ["Ti", 0.5872, 0.9317, 0.8023], ["N", 0.2936, 0.522, 0.7761], ["Pr", 0.6882, 0.0633, 0.7363], ["O", 0.8122, 0.4537, 0.7933], ["Ti", 0.7938, 0.4917, 0.723], ["O", 0.6203, 0.0429, 0.9587], ["O", 0.0866, 0.4396, 0.7344], ["O", 0.0958, 0.2073, 0.6972], ["Pr", 0.8385, 0.0678, 0.9354], ["Ti", 0.2661, 0.8558, 0.816], ["Pr", 0.9977, 0.3088, 0.6576], ["O", 0.3884, 0.2182, 0.6738], ["Pr", 0.0479, 0.2838, 0.8606], ["O", 0.818, 0.8888, 0.9063], ["Ti", 0.3035, 0.7136, 0.8832], ["N", 0.0922, 0.8061, 0.8028], ["O", 0.8108, 0.1056, 0.6893], ["Pr", 0.0754, 0.8596, 0.7518], ["N", 0.5137, 0.4733, 0.6314], ["Pr", 0.7936, 0.6482, 0.7958], ["N", 0.8644, 0.6572, 0.7434], ["N", 0.3796, 0.7877, 0.7989], ["Pr", 0.5102, 0.4388, 0.8673], ["N", 0.2014, 0.0142, 0.9221], ["O", 0.7375, 0.8932, 0.7954], ["Pr", 0.0026, 0.7611, 0.8601], ["Pr", 0.4497, 0.2483, 0.7186], ["Pr", 0.2047, 0.1296, 0.8153], ["N", 0.636, 0.2917, 0.6319], ["Pr", 0.3082, 0.5628, 0.8259], ["O", 0.5043, 0.0167, 0.7025], ["Pr", 0.8085, 0.4287, 0.9246], ["O", 0.8436, 0.6724, 0.9574], ["O", 0.1728, 0.3511, 0.6291], ["N", 0.6734, 0.8067, 0.9568], ["O", 0.0066, 0.5198, 0.6311], ["N", 0.3236, 0.8959, 0.9672], ["Pr", 0.5862, 0.267, 0.7912], ["O", 0.0635, 0.4379, 0.8281], ["Pr", 0.9959, 0.4219, 0.7822], ["Ti", 0.4662, 0.2889, 0.6396], ["Pr", 0.7878, 0.5062, 0.655], ["O", 0.6709, 0.3089, 0.739], ["Pr", 0.5355, 0.1199, 0.8608], ["O", 0.6243, 0.5871, 0.9097], ["Ti", 0.1757, 0.6954, 0.6439], ["O", 0.6663, 0.4966, 0.6988], ["O", 0.3125, 0.1437, 0.6226], ["N", 0.2302, 0.7433, 0.738], ["Ti", 0.9072, 0.0528, 0.7859], ["O", 0.5164, 0.6261, 0.8455], ["N", 0.1702, 0.8368, 0.6278], ["O", 0.8144, 0.1527, 0.6291], ["O", 0.3794, 0.2686, 0.7755], ["N", 0.9259, 0.4978, 0.6954], ["Ti", 0.4028, 0.4427, 0.7641], ["O", 0.3685, 0.0482, 0.8204], ["Ti", 0.8386, 0.8483, 0.6429], ["N", 0.6677, 0.8312, 0.631], ["Ti", 0.199, 0.1042, 0.8894], ["O", 0.3793, 0.1954, 0.8795], ["Pr", 0.4289, 0.5947, 0.6582], ["O", 0.9211, 0.2927, 0.9111], ["N", 0.4868, 0.831, 0.8908], ["Pr", 0.463, 0.1348, 0.9377], ["O", 0.3324, 0.693, 0.628], ["O", 0.5718, 0.7764, 0.687], ["N", 0.1411, 0.2151, 0.9097], ["O", 0.5877, 0.559, 0.77], ["N", 0.2074, 0.7683, 0.681], ["Pr", 0.1707, 0.0004, 0.6606], ["Pr", 0.0904, 0.7782, 0.9398], ["O", 0.9944, 0.9975, 0.9605], ["Ti", 0.1128, 0.5845, 0.7072], ["N", 0.9056, 0.8834, 0.6799], ["Pr", 0.4612, 0.8064, 0.9406], ["O", 0.2388, 0.5221, 0.8801], ["O", 0.8431, 0.695, 0.6269], ["N", 0.3779, 0.4248, 0.725], ["O", 0.3227, 0.596, 0.963], ["N", 0.8435, 0.9608, 0.7358], ["O", 0.0037, 0.5138, 0.9588], ["Pr", 0.6829, 0.833, 0.8617], ["O", 0.3317, 0.2127, 0.9646], ["Ti", 0.9223, 0.0327, 0.7023], ["Ti", 0.1946, 0.3835, 0.7144], ["O", 0.1024, 0.273, 0.9635], ["O", 0.2258, 0.7007, 0.9173], ["O", 0.0601, 0.0382, 0.7762]]}, "definitions": "The barrier for holes is the channel's valence edge less the insulator's, and that for electrons is the insulator's conduction edge less the channel's. By our own rule, the glass's valence edge passes over one filled level for every 20 anions, which in oxides usually puts it 0.2 to 0.7 eV under the highest, and with nitrogen can put it further. Its conduction edge passes over up to as many empty levels that are spread over fewer than ten atoms.", "run_times": ["r²SCAN and HSE06 on the channel's crystal in our DFT code (4 atoms): 11 s on 16 vCPUs (Intel Xeon).", "melt, quench and vibrations of the glass with PET-MAD, 6 runs (99 atoms): 926 to 1,402 s each on 4 vCPUs (AMD EPYC, Intel Xeon).", "r²SCAN relaxation of the glass in our DFT code, 6 runs (99 atoms): 269 to 1,143 s each on 16 vCPUs (Intel Xeon).", "levels of the glass in our DFT code, once with HSE06 and twice with dielectric-dependent PBE0, 6 runs (99 atoms): 393 to 760 s each on 16 vCPUs (Intel Xeon).", "melt and quench of the insulator on the channel with PET-MAD, 10 runs (280 atoms): 1,104 to 1,609 s each on 16 vCPUs (AMD EPYC).", "r²SCAN relaxation of the stack in our DFT code, 10 runs (370 atoms): 671 to 1,800 s each on 16 vCPUs (Intel Xeon)."]}